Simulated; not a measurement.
{"formula": "ThTcAl", "space_group": "Pnma", "property": "Bader charges", "method": {"name": "r²SCAN, with Bader's analysis of the density", "program": "our DFT code", "known_error": "In our tests on over 100 crystals, our DFT code's and VASP's mean charges of an element differed by 0.01 e in the median, and by about 0.3 e at most, in perchlorates, where our DFT code's match a calculation with all the electrons."}, "notes": ["A Bader charge is not an oxidation state: in a salt it's usually smaller, and in an alloy it also counts how the atoms share the space.", "Our own script averages the atoms' charges, and gives any maximum of the density on a bond between two like atoms of a non-metal or metalloid to those atoms.", "Electrons between the atoms, as in an electride, count as an atom's unless the density has a maximum there.", "The values leave out spin–orbit coupling."], "values": {"mean_charges_e": {"Th": 1.21, "Tc": -2.19, "Al": 0.98}, "mean_basin_volumes_Å3": {"Th": 23.7, "Tc": 26.9, "Al": 11.7}}, "structure": {"cell": {"a": 7.398, "b": 4.823, "c": 6.99}, "sites": [["Th", "4c", 0.0379, 0.25, 0.1979], ["Tc", "4c", 0.349, 0.25, 0.9703], ["Al", "4c", 0.1916, 0.25, 0.6279]], "relaxed_in": "r²SCAN", "starting_structure": "a calculated one from the Open Quantum Materials Database"}, "ground_state": {"method": "r²SCAN", "program": "our DFT code", "energy_above_hull_meV_per_atom": 0, "magnetic_order": "none"}, "run_times": {"this_property": ["Our DFT code, r²SCAN single point with Bader charges (12 atoms, 350 k-points): 53 s on 4 vCPUs (AMD EPYC)."]}}